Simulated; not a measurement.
{"series": "exchange with a surface group, as the face changes (reaction: H₂(g) + F* → H* + HF(g); crystal: Si; cover of the other sites: F; at a surface Si atom)", "what_changes": "the face", "about": "These values are gathered from the members' own records, and the series may have further members that aren't given here. A pair of members is compared in the methods that have both. The methods disagree on it if two put it in opposite orders, each by more than any stated margin, and it's otherwise too close to tell if one is within that margin. Signs are counted likewise. A percentage is null where the mean size is within the margin. Agreement between methods doesn't show that they're right.", "quantities": [{"quantity": "the barrier from the lowest earlier minimum on the surface to the saddle, in eV", "methods_and_checks": ["Plane-wave PAW DFT on slabs in the DFT code, with no zero-point terms. A learned potential proposed the structures, r²SCAN+rVV10 converged them, and any other method is a single point on those. This sort of step hasn't been checked against measurements. Where 17 of our saddles' energies from the gas were set against experiments, mostly for small molecules on silicon and metals, r²SCAN+rVV10 was off by 0.38 eV on average (70% of their mean size), and too low in 16. On the same structures the error was 0.30 eV (55%) in rev-vdW-DF2, 0.28 eV (51%) in RPBE. RPBE has no dispersion term, so can put a state that dispersion binds, as it does a large adsorbed molecule, far too high. The methods' agreement is therefore also counted without it. A value “on a cluster” is a hybrid's on the slab, corrected to the named method on a cluster that is cut from it, and so isn't independent of that hybrid's."], "members": [{"member": "(001)-2×1", "r²SCAN+rVV10": 2.05, "CCSD(T) on a cluster": 2.31, "HSE06-D3(BJ)": 2.05, "rev-vdW-DF2": 1.97, "RPBE": 2.06, "ωB97M-V": 2.18}, {"member": "(111)", "r²SCAN+rVV10": 2.15, "CCSD(T) on a cluster": 2.45, "HSE06-D3(BJ)": 2.18, "rev-vdW-DF2": 2.1, "RPBE": 2.27, "ωB97M-V on a cluster": 2.32}], "agreement": {"margin": 0.03, "all methods but CCSD(T) on a cluster and RPBE and ωB97M-V on a cluster": {"on_each_member's_sign": {"agree": 2, "disagree": 0}, "on_each_pair's_order": {"agree": 1, "disagree": 0}}, "all methods": {"on_each_member's_sign": {"agree": 2, "disagree": 0}, "on_each_pair's_order": {"agree": 1, "disagree": 0}}, "HSE06-D3(BJ) against r²SCAN+rVV10": {"on_each_member's_sign": {"agree": 2, "disagree": 0}, "on_each_pair's_order": {"agree": 1, "disagree": 0}, "mean_difference": 0.015, "mean_absolute_difference_as_percent_of_the_mean_size": 0.7, "mean_absolute_difference_in_changes_between_members_as_percent_of_their_mean_size": 30.0}, "rev-vdW-DF2 against r²SCAN+rVV10": {"on_each_member's_sign": {"agree": 2, "disagree": 0}, "on_each_pair's_order": {"agree": 1, "disagree": 0}, "mean_difference": -0.065, "mean_absolute_difference_as_percent_of_the_mean_size": 3.1, "mean_absolute_difference_in_changes_between_members_as_percent_of_their_mean_size": 30.0}, "CCSD(T) on a cluster against r²SCAN+rVV10": {"on_each_member's_sign": {"agree": 2, "disagree": 0}, "on_each_pair's_order": {"agree": 1, "disagree": 0}, "mean_difference": 0.28, "mean_absolute_difference_as_percent_of_the_mean_size": 13.3, "mean_absolute_difference_in_changes_between_members_as_percent_of_their_mean_size": 40.0}, "RPBE against r²SCAN+rVV10": {"on_each_member's_sign": {"agree": 2, "disagree": 0}, "on_each_pair's_order": {"agree": 1, "disagree": 0}, "mean_difference": 0.065, "mean_absolute_difference_as_percent_of_the_mean_size": 3.1, "mean_absolute_difference_in_changes_between_members_as_percent_of_their_mean_size": 110.0}}}, {"quantity": "the largest rise on the whole way from the reactants to the products, any desorption included, in eV", "methods_and_checks": ["Plane-wave PAW DFT on slabs in the DFT code, with no zero-point terms. A learned potential proposed the structures, r²SCAN+rVV10 converged them, and any other method is a single point on those. This sort of step hasn't been checked against measurements. Where 17 of our saddles' energies from the gas were set against experiments, mostly for small molecules on silicon and metals, r²SCAN+rVV10 was off by 0.38 eV on average (70% of their mean size), and too low in 16. On the same structures the error was 0.30 eV (55%) in rev-vdW-DF2, 0.28 eV (51%) in RPBE. RPBE has no dispersion term, so can put a state that dispersion binds, as it does a large adsorbed molecule, far too high. The methods' agreement is therefore also counted without it. A value “on a cluster” is a hybrid's on the slab, corrected to the named method on a cluster that is cut from it, and so isn't independent of that hybrid's."], "members": [{"member": "(001)-2×1", "r²SCAN+rVV10": 2.05, "CCSD(T) on a cluster": 2.31, "HSE06-D3(BJ)": 2.05, "rev-vdW-DF2": 1.97, "RPBE": 2.12, "ωB97M-V": 2.18}, {"member": "(111)", "r²SCAN+rVV10": 2.15, "CCSD(T) on a cluster": 2.45, "HSE06-D3(BJ)": 2.18, "rev-vdW-DF2": 2.1, "RPBE": 2.27, "ωB97M-V on a cluster": 2.32}], "agreement": {"margin": 0.03, "all methods but CCSD(T) on a cluster and RPBE and ωB97M-V on a cluster": {"on_each_member's_sign": {"agree": 2, "disagree": 0}, "on_each_pair's_order": {"agree": 1, "disagree": 0}}, "all methods": {"on_each_member's_sign": {"agree": 2, "disagree": 0}, "on_each_pair's_order": {"agree": 1, "disagree": 0}}, "HSE06-D3(BJ) against r²SCAN+rVV10": {"on_each_member's_sign": {"agree": 2, "disagree": 0}, "on_each_pair's_order": {"agree": 1, "disagree": 0}, "mean_difference": 0.015, "mean_absolute_difference_as_percent_of_the_mean_size": 0.7, "mean_absolute_difference_in_changes_between_members_as_percent_of_their_mean_size": 30.0}, "rev-vdW-DF2 against r²SCAN+rVV10": {"on_each_member's_sign": {"agree": 2, "disagree": 0}, "on_each_pair's_order": {"agree": 1, "disagree": 0}, "mean_difference": -0.065, "mean_absolute_difference_as_percent_of_the_mean_size": 3.1, "mean_absolute_difference_in_changes_between_members_as_percent_of_their_mean_size": 30.0}, "CCSD(T) on a cluster against r²SCAN+rVV10": {"on_each_member's_sign": {"agree": 2, "disagree": 0}, "on_each_pair's_order": {"agree": 1, "disagree": 0}, "mean_difference": 0.28, "mean_absolute_difference_as_percent_of_the_mean_size": 13.3, "mean_absolute_difference_in_changes_between_members_as_percent_of_their_mean_size": 40.0}, "RPBE against r²SCAN+rVV10": {"on_each_member's_sign": {"agree": 2, "disagree": 0}, "on_each_pair's_order": {"agree": 1, "disagree": 0}, "mean_difference": 0.095, "mean_absolute_difference_as_percent_of_the_mean_size": 4.5, "mean_absolute_difference_in_changes_between_members_as_percent_of_their_mean_size": 50.0}}}, {"quantity": "the saddle's energy from the gas, in eV", "methods_and_checks": ["Plane-wave PAW DFT on slabs in the DFT code, with no zero-point terms. A learned potential proposed the structures, r²SCAN+rVV10 converged them, and any other method is a single point on those. This sort of step hasn't been checked against measurements. Where 17 of our saddles' energies from the gas were set against experiments, mostly for small molecules on silicon and metals, r²SCAN+rVV10 was off by 0.38 eV on average (70% of their mean size), and too low in 16. On the same structures the error was 0.30 eV (55%) in rev-vdW-DF2, 0.28 eV (51%) in RPBE. RPBE has no dispersion term, so can put a state that dispersion binds, as it does a large adsorbed molecule, far too high. The methods' agreement is therefore also counted without it. A value “on a cluster” is a hybrid's on the slab, corrected to the named method on a cluster that is cut from it, and so isn't independent of that hybrid's."], "members": [{"member": "(001)-2×1", "r²SCAN+rVV10": 1.98, "CCSD(T) on a cluster": 2.23, "HSE06-D3(BJ)": 1.98, "rev-vdW-DF2": 1.91, "RPBE": 2.12, "ωB97M-V": 2.1}, {"member": "(111)", "r²SCAN+rVV10": 2.13, "CCSD(T) on a cluster": 2.41, "HSE06-D3(BJ)": 2.13, "rev-vdW-DF2": 2.06, "RPBE": 2.28, "ωB97M-V on a cluster": 2.27}], "agreement": {"margin": 0.03, "all methods but CCSD(T) on a cluster and RPBE and ωB97M-V on a cluster": {"on_each_member's_sign": {"agree": 2, "disagree": 0}, "on_each_pair's_order": {"agree": 1, "disagree": 0}}, "all methods": {"on_each_member's_sign": {"agree": 2, "disagree": 0}, "on_each_pair's_order": {"agree": 1, "disagree": 0}}, "HSE06-D3(BJ) against r²SCAN+rVV10": {"on_each_member's_sign": {"agree": 2, "disagree": 0}, "on_each_pair's_order": {"agree": 1, "disagree": 0}, "mean_difference": 0.0, "mean_absolute_difference_as_percent_of_the_mean_size": 0.0, "mean_absolute_difference_in_changes_between_members_as_percent_of_their_mean_size": 0.0}, "rev-vdW-DF2 against r²SCAN+rVV10": {"on_each_member's_sign": {"agree": 2, "disagree": 0}, "on_each_pair's_order": {"agree": 1, "disagree": 0}, "mean_difference": -0.07, "mean_absolute_difference_as_percent_of_the_mean_size": 3.4, "mean_absolute_difference_in_changes_between_members_as_percent_of_their_mean_size": 0.0}, "CCSD(T) on a cluster against r²SCAN+rVV10": {"on_each_member's_sign": {"agree": 2, "disagree": 0}, "on_each_pair's_order": {"agree": 1, "disagree": 0}, "mean_difference": 0.265, "mean_absolute_difference_as_percent_of_the_mean_size": 12.9, "mean_absolute_difference_in_changes_between_members_as_percent_of_their_mean_size": 20.0}, "RPBE against r²SCAN+rVV10": {"on_each_member's_sign": {"agree": 2, "disagree": 0}, "on_each_pair's_order": {"agree": 1, "disagree": 0}, "mean_difference": 0.145, "mean_absolute_difference_as_percent_of_the_mean_size": 7.1, "mean_absolute_difference_in_changes_between_members_as_percent_of_their_mean_size": 6.7}}}, {"quantity": "the adsorption energy, in eV", "methods_and_checks": ["Plane-wave PAW DFT on slabs in the DFT code, with no zero-point terms. A learned potential proposed the structures, r²SCAN+rVV10 converged them, and any other method is a single point on those. This sort of step hasn't been checked against measurements. Where 17 of our saddles' energies from the gas were set against experiments, mostly for small molecules on silicon and metals, r²SCAN+rVV10 was off by 0.38 eV on average (70% of their mean size), and too low in 16. On the same structures the error was 0.30 eV (55%) in rev-vdW-DF2, 0.28 eV (51%) in RPBE. RPBE has no dispersion term, so can put a state that dispersion binds, as it does a large adsorbed molecule, far too high. The methods' agreement is therefore also counted without it. A value “on a cluster” is a hybrid's on the slab, corrected to the named method on a cluster that is cut from it, and so isn't independent of that hybrid's."], "members": [{"member": "(001)-2×1", "r²SCAN+rVV10": -0.07, "CCSD(T) on a cluster": -0.08, "HSE06-D3(BJ)": -0.08, "rev-vdW-DF2": -0.06, "RPBE": 0.06, "ωB97M-V": -0.08}, {"member": "(111)", "r²SCAN+rVV10": -0.03, "CCSD(T) on a cluster": -0.04, "HSE06-D3(BJ)": -0.05, "rev-vdW-DF2": -0.04, "RPBE": 0.01, "ωB97M-V on a cluster": -0.04}], "agreement": {"margin": 0.03, "all methods but CCSD(T) on a cluster and RPBE and ωB97M-V on a cluster": {"on_each_member's_sign": {"agree": 1, "disagree": 0, "too_close_to_tell": 1}, "on_each_pair's_order": {"agree": 0, "disagree": 0, "too_close_to_tell": 1}}, "all methods": {"on_each_member's_sign": {"agree": 0, "disagree": 1, "too_close_to_tell": 1}, "on_each_pair's_order": {"agree": 0, "disagree": 1}}, "HSE06-D3(BJ) against r²SCAN+rVV10": {"on_each_member's_sign": {"agree": 1, "disagree": 0, "too_close_to_tell": 1}, "on_each_pair's_order": {"agree": 0, "disagree": 0, "too_close_to_tell": 1}, "mean_difference": -0.015, "mean_absolute_difference_as_percent_of_the_mean_size": 30.0, "mean_absolute_difference_in_changes_between_members_as_percent_of_their_mean_size": 25.0}, "rev-vdW-DF2 against r²SCAN+rVV10": {"on_each_member's_sign": {"agree": 1, "disagree": 0, "too_close_to_tell": 1}, "on_each_pair's_order": {"agree": 0, "disagree": 0, "too_close_to_tell": 1}, "mean_difference": 0.0, "mean_absolute_difference_as_percent_of_the_mean_size": 20.0, "mean_absolute_difference_in_changes_between_members_as_percent_of_their_mean_size": 50.0}, "CCSD(T) on a cluster against r²SCAN+rVV10": {"on_each_member's_sign": {"agree": 1, "disagree": 0, "too_close_to_tell": 1}, "on_each_pair's_order": {"agree": 1, "disagree": 0}, "mean_difference": -0.01, "mean_absolute_difference_as_percent_of_the_mean_size": 20.0, "mean_absolute_difference_in_changes_between_members_as_percent_of_their_mean_size": 0.0}, "RPBE against r²SCAN+rVV10": {"on_each_member's_sign": {"agree": 0, "disagree": 1, "too_close_to_tell": 1}, "on_each_pair's_order": {"agree": 0, "disagree": 1}, "mean_difference": 0.085, "mean_absolute_difference_as_percent_of_the_mean_size": 170.0, "mean_absolute_difference_in_changes_between_members_as_percent_of_their_mean_size": 225.0}}}, {"quantity": "the reaction energy, in eV", "methods_and_checks": ["Plane-wave PAW DFT on slabs in the DFT code, with no zero-point terms. A learned potential proposed the structures, r²SCAN+rVV10 converged them, and any other method is a single point on those. This sort of step hasn't been checked against measurements. Where 17 of our saddles' energies from the gas were set against experiments, mostly for small molecules on silicon and metals, r²SCAN+rVV10 was off by 0.38 eV on average (70% of their mean size), and too low in 16. On the same structures the error was 0.30 eV (55%) in rev-vdW-DF2, 0.28 eV (51%) in RPBE. RPBE has no dispersion term, so can put a state that dispersion binds, as it does a large adsorbed molecule, far too high. The methods' agreement is therefore also counted without it. A value “on a cluster” is a hybrid's on the slab, corrected to the named method on a cluster that is cut from it, and so isn't independent of that hybrid's."], "members": [{"member": "(001)-2×1", "r²SCAN+rVV10": 0.93, "CCSD(T) on a cluster": 0.81, "HSE06-D3(BJ)": 0.75, "rev-vdW-DF2": 0.89, "RPBE": 0.75, "ωB97M-V": 0.84}, {"member": "(111)", "r²SCAN+rVV10": 0.93, "CCSD(T) on a cluster": 0.82, "HSE06-D3(BJ)": 0.73, "rev-vdW-DF2": 0.88, "RPBE": 0.73, "ωB97M-V on a cluster": 0.84}], "agreement": {"margin": 0.03, "all methods but CCSD(T) on a cluster and RPBE and ωB97M-V on a cluster": {"on_each_member's_sign": {"agree": 2, "disagree": 0}, "on_each_pair's_order": {"agree": 0, "disagree": 0, "too_close_to_tell": 1}}, "all methods": {"on_each_member's_sign": {"agree": 2, "disagree": 0}, "on_each_pair's_order": {"agree": 0, "disagree": 0, "too_close_to_tell": 1}}, "HSE06-D3(BJ) against r²SCAN+rVV10": {"on_each_member's_sign": {"agree": 2, "disagree": 0}, "on_each_pair's_order": {"agree": 0, "disagree": 0, "too_close_to_tell": 1}, "mean_difference": -0.19, "mean_absolute_difference_as_percent_of_the_mean_size": 20.4, "mean_absolute_difference_in_changes_between_members_as_percent_of_their_mean_size": null}, "rev-vdW-DF2 against r²SCAN+rVV10": {"on_each_member's_sign": {"agree": 2, "disagree": 0}, "on_each_pair's_order": {"agree": 0, "disagree": 0, "too_close_to_tell": 1}, "mean_difference": -0.045, "mean_absolute_difference_as_percent_of_the_mean_size": 4.8, "mean_absolute_difference_in_changes_between_members_as_percent_of_their_mean_size": null}, "CCSD(T) on a cluster against r²SCAN+rVV10": {"on_each_member's_sign": {"agree": 2, "disagree": 0}, "on_each_pair's_order": {"agree": 0, "disagree": 0, "too_close_to_tell": 1}, "mean_difference": -0.115, "mean_absolute_difference_as_percent_of_the_mean_size": 12.4, "mean_absolute_difference_in_changes_between_members_as_percent_of_their_mean_size": null}, "RPBE against r²SCAN+rVV10": {"on_each_member's_sign": {"agree": 2, "disagree": 0}, "on_each_pair's_order": {"agree": 0, "disagree": 0, "too_close_to_tell": 1}, "mean_difference": -0.19, "mean_absolute_difference_as_percent_of_the_mean_size": 20.4, "mean_absolute_difference_in_changes_between_members_as_percent_of_their_mean_size": null}}}]}